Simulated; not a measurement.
{"formula": "EuPdPb2", "space_group": "Cmcm", "property": "altermagnetism and spin splitting", "method": {"name": "r²SCAN", "program": "dft", "known_error": "Its classing of a given order agreed with a second analysis for all 137 antiferromagnets in our tests, so it is as sure as the calculated order and structure."}, "notes": ["The values leave out spin–orbit coupling.", "The remaining notes are on the crystal's structure and ground state.", "r²SCAN puts Eu's filled 4f levels too high, which narrows the gap of a compound of divalent Eu or closes it, and its volume can be 5% too small.", "r²SCAN can choose the wrong magnetic order in a metal."], "caution": "The crystal's structure or ground state is in some doubt; see the notes after the results.", "values": {"is_altermagnet": false, "largest_spin_moment_within_a_sphere_μB": 6.88}, "structure": {"cell": {"a": 4.608, "b": 11.674, "c": 7.723}, "sites": [["Eu", "4c", 0, 0.0726, 0.25], ["Pd", "4c", 0, 0.8013, 0.25], ["Pb", "8f", 0, 0.3575, 0.0443]], "relaxed_in": "r²SCAN", "starting_structure": "a calculated one from the Open Quantum Materials Database"}, "ground_state": {"method": "r²SCAN", "program": "dft", "energy_above_hull_meV_per_atom": 0, "magnetic_order": "antiferromagnetic", "kind_of_order_is_decided_in_this_method": false}, "notes_on_the_results": {"notes": ["In the calculated order, spins are opposed in half of the Eu–Eu pairs at 4.22 Å and in none at 4.61 Å. The real crystal's pattern can be another.", "It isn't an altermagnet, since a translation takes one spin's atoms to the other's, which makes the two spins' bands the same at every k-point. None of the orders that were searched is one.", "The remaining notes are on the crystal's structure and ground state.", "The magnetic order is undecided, since the lowest states are too close to rank with confidence.", "In its magnetic order, a distortion strains the crystal by up to 0.3%, which is averaged out in the structure that is given.", "Spin–orbit coupling takes the ground state's density of states at the Fermi level from 0.45 to 0.58 per eV per atom."]}}